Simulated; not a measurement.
{"formula": "Zn3Co2Al4O12", "space_group": "C2/m", "property": "relaxed structure and formation energy", "method": {"name": "r²SCAN+U (U = 2.3 eV on Co)", "program": "dft", "known_error": "On oxides and halides with a U in our tests, it missed measured formation enthalpies by 0.03 eV per atom and volumes by 1% on average. Its competing phases and elements may have used any of our builds. Put on one zero, their energies agreed within 0.13 meV per atom in nine of ten, but about one magnetic run in fifty ended in another state."}, "notes": ["A learned potential took the relaxation's first steps, and DFT finished it. No distortion of lower symmetry was looked for, except any that an order of spins or orbitals brings, so the crystal may be unstable against one.", "The hull is built from a list of measured and predicted phases of these elements, in the same method. Most of those were relaxed by a learned potential and then loosely by DFT, which in a few left the potential's cell as it was.", "The energies of the metals with a U, and of O₂, F₂ and Cl₂, each have a shift that is fitted to measured formation enthalpies.", "A label such as Zn1 counts that element's sites, in the structure's order.", "The formation energy is relative to hcp Zn, Co's fitted energy, fcc Al and O₂'s fitted energy.", "Our list of phases has no other structure of this formula, so none was compared.", "In a compound of low-spin Fe, Co or Ni without moments, the gap in r²SCAN+U can be too wide as well as too narrow."], "caution": "Some of these results are doubtful; see the notes after them.", "structure": {"cell": {"a": 18.954, "b": 5.699, "c": 8.071, "beta": 115.07}, "sites": [["Zn", "4i", 0.0837, 0, 0.7114], ["Zn", "4i", 0.2489, 0, 0.622], ["Zn", "4i", 0.4174, 0, 0.0456], ["Co", "2a", 0, 0, 0], ["Co", "2d", 0, 0.5, 0.5], ["Co", "4i", 0.3331, 0, 0.3334], ["Al", "4e", 0.25, 0.25, 0], ["Al", "4i", 0.1666, 0, 0.1664], ["Al", "8j", 0.0834, 0.2503, 0.3333], ["O", "4i", 0.0101, 0, 0.2481], ["O", "4i", 0.157, 0, 0.3928], ["O", "4i", 0.176, 0, 0.9399], ["O", "4i", 0.3233, 0, 0.0854], ["O", "4i", 0.343, 0, 0.5812], ["O", "4i", 0.4899, 0, 0.7274], ["O", "8j", 0.0842, 0.2234, 0.0986], ["O", "8j", 0.0834, 0.2762, 0.5679], ["O", "8j", 0.2489, 0.2234, 0.234]], "relaxed_in": "r²SCAN+U (U = 2.3 eV on Co)", "before_relaxation": {"source": "a guess, made by putting other elements into another crystal's structure, and relaxing or resizing it with learned potentials", "space_group": "C2/m", "cell": {"a": 18.947, "b": 5.698, "c": 8.071, "beta": 115.08}, "sites": [["Zn", "4i", 0.0843, 0, 0.7128], ["Zn", "4i", 0.2486, 0, 0.6204], ["Zn", "4i", 0.4173, 0, 0.0462], ["Co", "2a", 0, 0, 0], ["Co", "2d", 0, 0.5, 0.5], ["Co", "4i", 0.3326, 0, 0.333], ["Al", "4e", 0.25, 0.25, 0], ["Al", "4i", 0.1661, 0, 0.1661], ["Al", "8j", 0.0833, 0.2507, 0.3338], ["O", "4i", 0.0101, 0, 0.2485], ["O", "4i", 0.1564, 0, 0.3917], ["O", "4i", 0.1765, 0, 0.9412], ["O", "4i", 0.3229, 0, 0.0854], ["O", "4i", 0.3431, 0, 0.5812], ["O", "4i", 0.4895, 0, 0.7268], ["O", "8j", 0.084, 0.2235, 0.0984], ["O", "8j", 0.084, 0.2764, 0.5691], ["O", "8j", 0.2481, 0.2238, 0.2336]]}}, "values": {"formation_energy_eV_per_atom": -2.47, "energy_above_hull_meV_per_atom": 0, "band_gap_eV": 3.03, "density_g_per_cm3": 5.16, "volume_Å3_per_atom": 9.4, "magnetic_order": "none", "dimensions_of_bonding": 3, "is_polar": false, "nearest_neighbours_Å": {"Al–O": 1.9, "Co–O": 1.92, "Zn–O": 1.93}, "neighbours": {"Zn1, Zn2 and Zn3": "4 O at 1.93 to 1.95 Å [ZnO₄ tetrahedron]", "Co1, Co2 and Co3": "6 O at 1.92 to 1.93 Å [CoO₆ octahedron, angles 82 to 98°]", "Al1, Al2 and Al3": "6 O at 1.90 to 1.91 Å [AlO₆ octahedron, angles 83 to 97°]", "O1, O4, O5, O6, O7 and O9": "2 Al at 1.90 to 1.91 Å, 1 Co at 1.92 to 1.93 Å and 1 Zn at 1.93 to 1.95 Å", "O2 and O3": "3 Al at 1.91 Å and 1 Zn at 1.93 Å", "O8": "1 Al at 1.90 Å, 2 Co at 1.92 Å and 1 Zn at 1.95 Å"}, "shortest_distances_of_other_pairs_Å": {"Al–Al": 2.85, "Co–Al": 2.85, "Co–Co": 2.87, "Zn–Co": 3.32, "Zn–Al": 3.33, "Zn–Zn": 3.46}, "lowest_mixture_of_other_formulas": [{"formula": "ZnAl2O4", "space_group": "Fd-3m", "share_of_atoms": 0.667, "formation_energy_eV_per_atom": -2.981, "structure_is_from": "the Materials Project"}, {"formula": "ZnCo2O4", "space_group": "Fd-3m", "share_of_atoms": 0.333, "formation_energy_eV_per_atom": -1.439, "structure_is_from": "the Materials Project"}], "energy_above_that_mixture_meV_per_atom": -2}, "notes_on_the_results": {"notes": ["Through its 4 O, Zn1 shares corners with 5 Co and 7 Al. Through its 4 O, Zn2 shares corners with 3 Co and 9 Al. Through its 4 O, Zn3 shares corners with 4 Co and 8 Al. Through its 6 O, Co1 shares edges with 6 Al, and corners with 6 Zn. Through its 6 O, Co2 shares edges with 2 Co and 4 Al, and corners with 6 Zn. Through its 6 O, Co3 shares edges with 1 Co and 5 Al, and corners with 6 Zn. Through their 6 O, Al1 and Al2 each share edges with 2 Co and 4 Al, and corners with 6 Zn. Through its 6 O, Al3 shares edges with 3 Co and 3 Al, and corners with 6 Zn.", "The relaxed crystal is itself among the listed phases, one built by analogy with a form of Zn₃Al₄Cr₂O₁₂.", "This is the lowest state found from six collinear starts. With the two compared states relaxed and with the full k-points, this state lies 709 meV per Co below parallel spins. Of the final runs with clear moments, the lowest is ferrimagnetic, with moments of up to 3.0 μB, and lies 695 meV per Co above the ground state.", "Occupations of the d shells' natural orbitals, out of 1 for each spin, with U = 2.3 eV on Co: Co1, 1.00 × 3, 0.33, 0.32 in both spins; Co2, 1.00 × 2, 0.99, 0.33, 0.32 in both spins; Co3, 1.00 × 3, 0.33, 0.32 in both spins.", "A run that starts from free atoms' orbitals, with high parallel spins, ends instead in another insulating state with moments of 3.0 μB. That lies 98 meV per atom above the lowest state that a search of the orbitals finds, with both on a starting guess that a learned potential had relaxed and DFT hadn't.", "Whether the band gap is direct is left open, since the calculated cell is nearly 3 copies of a smaller one, whose bands it folds together."]}, "run_times": {"relaxation_and_ground_state": ["The learned potential PET-OMat, first guess at the structure, which DFT may not use (42 atoms): 10 s on 4 vCPUs (Intel Xeon).", "r²SCAN+U single point, 11 runs: from 16 s (84 atoms, 24 k-points, spin-polarised, light settings) to 1.8 min (42 atoms, 48 k-points, spin-polarised, light settings) on 16 vCPUs, summing to 7.9 min.", "r²SCAN+U single point (42 atoms, 16 k-points, light settings): 12 s on 4 vCPUs (Intel Xeon).", "r²SCAN+U search for the lowest filling of the orbitals, 2 runs (42 atoms, 9 k-points, spin-polarised, light settings): 32 to 40 min each on 4 vCPUs (Intel Xeon).", "r²SCAN+U relaxation, 3 runs (42 atoms, 24 k-points): from 13 s (5 steps) to 84 s (spin-polarised, 8 steps) on 16 vCPUs (Intel Xeon), summing to 2.3 min.", "r²SCAN+U single point with band energies, 2 runs (42 atoms, 120 k-points): 45 s (bands at 68 k-points) and 56 s (bands at 75 k-points) on 16 vCPUs (Intel Xeon).", "Together these used 8.0 vCPU-hours."]}}